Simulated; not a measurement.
{"formula": "InSiS3", "space_group": "C2/m", "property": "point defect", "of": {"defect": "S vacancy", "site": ["S", "4i", 0.4303, 0, 0.7359]}, "method": {"name": "DD-RSH-CAM supercell at one k-point, with the atoms held where r²SCAN+rVV10 left them after a search in PBEsol, and corrected for its size", "program": "VASP 6.6.1, with our DFT code for the band gap and the permittivities, and pydefect 0.10.1 for the correction", "known_error": "Seven anion vacancies' levels were 0.2 eV from measured ones on average."}, "notes": ["Only the nearest neighbours are listed, so longer bonds may be left out.", "The remaining notes are on the crystal's structure and ground state.", "The gap in r²SCAN+rVV10 is typically 20 to 30% too narrow, by our tests."], "caution": "Some of these results are doubtful; see the notes after them.", "values": {"host_band_gap_eV": 2.61, "stable_charges": null, "transition_levels": [{"charges": "+2/0", "above_valence_band_eV": null, "below_conduction_band_eV": null}, {"charges": "0/-1", "above_valence_band_eV": 1.87, "below_conduction_band_eV": 0.74}, {"charges": "-1/-2", "above_valence_band_eV": 2.12, "below_conduction_band_eV": 0.49}]}, "structure": {"cell": {"a": 11.987, "b": 3.532, "c": 10.344, "beta": 91.49}, "sites": [["In", "4i", 0.0937, 0, 0.082], ["Si", "4i", 0.3942, 0, 0.2956], ["S", "4i", 0.1464, 0, 0.5897], ["S", "4i", 0.3091, 0, 0.1141], ["S", "4i", 0.4303, 0, 0.7359]], "relaxed_in": "r²SCAN+rVV10", "starting_structure": "a calculated one from the Alexandria database"}, "ground_state": {"method": "r²SCAN+rVV10", "program": "our DFT code", "energy_above_hull_meV_per_atom": 61, "magnetic_order": "none"}, "notes_on_the_results": {"notes": ["Charges from +2 to −2 were calculated, in a supercell of 50 atoms whose images lie 10.3 Å apart. There, at one mean-value k-point, away from Γ, VASP relaxed eleven defect structures with PBEsol, and then, with r²SCAN+rVV10, the best at each charge that the defect held. A relaxation stops, often at its first step in the second functional, once it is predicted to gain under 4 meV more in the first or 8 meV in the second, and that gain is counted. One that runs out of steps may have up to 50 meV left. The size correction (after Kumagai and Oba) uses a static permittivity of 7.3 to 14.6 by axis. Of three sites it is on the one that is lowest at a charge of 0, by 0.04 and 1.06 eV in PBEsol. Its other charges were started only there, and on another site its levels may differ.", "VASP then ran DD-RSH-CAM on five of the defect's structures and on the perfect cell, with the atoms held. Those are the states that were stable in r²SCAN or might become so, and the hybrid hasn't tested any other charge. The valence-band top is the perfect cell's highest level, moved by r²SCAN's step from its k-point to the true top, and the gap of 2.6 eV is DD-RSH-CAM's by our DFT code. DD-RSH-CAM's share of exact exchange falls from 100% at short range to 16% at long range, which is the inverse of the crystal's electronic permittivity, and is half way between at 0.4 Å.", "The study in r²SCAN has these doubts. At a charge of +2, but for the move of the valence-band top to HSE06's, holes are bound hardly more deeply than in the perfect crystal, if at all, and may lie on the host. So that charge isn't counted. Whether a charge more positive than 0 is stable isn't known, since that turns on an energy that this method can't give. The hybrid ran only on its structures, so a level beside a charge of +2 isn't settled here either.", "As the Fermi level rises through the gap, the defect's charge seems to go from +2 to 0, then −1, then −2. (+2/0) isn't settled, and came out 0.77 eV above the valence-band top and 1.84 eV below the conduction-band bottom. It takes more than one electron at once (negative U), and there the charge +1 lies 0.24 eV higher. (0/−1) lies 1.87 eV above the valence-band top and 0.74 eV below the conduction-band bottom. (−1/−2) lies 2.12 eV above the valence-band top and 0.49 eV below the conduction-band bottom.", "Counting from the valence-band top, the study from r²SCAN+rVV10's energies, in HSE06's gap of 2.3 eV, has (+2/0) at 0.54 eV; (0/−1) at 1.59 eV; (−1/−2) at 1.91 eV. That puts (+2/0) 1.75 eV, (0/−1) 0.70 eV and (−1/−2) 0.37 eV below HSE06's conduction-band bottom. Not all of that study's levels are settled.", "At a charge of 0, one In atom nearby moves 1.0 Å towards the site, and then has 2 S at 2.57 to 2.64 Å, 1 Si at 2.78 Å and 1 In at 2.89 Å. At a charge of −1, with one unpaired electron and 55% of the atoms' spin on one Si, three In and one S, one In atom nearby moves 1.2 Å towards the site, and then has 2 S at 2.60 to 2.74 Å, 1 Si at 2.79 Å and 2 In at 2.93 Å. At a charge of −2, its nearest Si (at first 2.14 Å away) moves about 0.15 Å inwards, and its 2 nearest In (at first 2.60 Å away) move about 0.5 Å inwards. At a charge of +2, its nearest Si (at first 2.14 Å away) moves about 0.7 Å outwards, and its 2 nearest In (at first 2.60 Å away) move about 0.4 Å outwards.", "The remaining notes are on the crystal's structure and ground state.", "The crystal lies 61 meV per atom above another structure of this formula, one built by analogy with a form of InSiTe₃, in space group P-31m."]}, "run_times": {"this_property": ["Our DFT code, r²SCAN DFPT permittivity and Born charges with their ground state (10 atoms, 80 k-points, further k-points of its own for the field's response): 11 s on 16 vCPUs (AMD EPYC).", "Our DFT code, RPA@r²SCAN dielectric matrix at one q-point with its ground state (10 atoms, 3 k-points, 913 empty bands, 150 eV screening cutoff): 21 s on 16 vCPUs (Intel Xeon).", "Our DFT code, DD-RSH-CAM single point (10 atoms, 60 k-points): 71 s on 16 vCPUs (Intel Xeon).", "Our DFT code, DD-RSH-CAM's screened stand-in single point with band energies (10 atoms, 60 k-points, bands at 6 k-points): 2.0 min on 16 vCPUs (Intel Xeon).", "Our DFT code, r²SCAN single point, 2 runs (10 atoms): 8 s (60 k-points) and 14 s (192 k-points) on 4 vCPUs (AMD EPYC).", "Our DFT code, r²SCAN single point with band energies (10 atoms, 60 k-points, bands at 105 k-points): 8 s on 16 vCPUs (AMD EPYC).", "Our DFT code, r²SCAN single point with band energies, 2 runs (10 atoms, 60 k-points): 9 s (bands at 44 k-points) and 11 s (bands at 33 k-points) on 4 vCPUs (AMD EPYC).", "Our DFT code, HSE06 single point with band energies (10 atoms, 60 k-points, bands at 6 k-points): 86 s on 16 vCPUs (AMD EPYC).", "Our DFT code, r²SCAN single point with band energies (10 atoms, 96 k-points, bands at 4 k-points): 14 s on 4 vCPUs (Intel Xeon).", "Our DFT code, r²SCAN DFPT Γ-point phonons, permittivity and Born charges with their ground state (10 atoms, 80 k-points, further k-points of its own for the field's response): 22 s on 16 vCPUs (AMD EPYC).", "pydefect, finite-size charge corrections, 16 runs: 2 s each on 4 vCPUs, summing to 32 s.", "Its runs, timed or not, include those on the perfect crystal, and the semilocal search for the defect's structures."]}}